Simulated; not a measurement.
{"formula": "Li2PuO4", "space_group": "Pnma", "property": "Bader charges", "method": {"name": "r²SCAN+U (U = 1 eV on Pu), with Bader's analysis of the density", "program": "our DFT code", "known_error": "In our tests on over 100 crystals, our DFT code's and VASP's mean charges of an element differed by 0.01 e in the median, and by about 0.3 e at most, in perchlorates, where our DFT code's match a calculation with all the electrons."}, "notes": ["Sites are numbered by element in the order of the structure's list, and are given only where an element's atoms differ by 0.05 e or more.", "A Bader charge is not an oxidation state: in a salt it's usually smaller, and in an alloy it also counts how the atoms share the space.", "Our own script averages the atoms' charges, and gives any maximum of the density on a bond between two like atoms of a non-metal or metalloid to those atoms.", "The values leave out spin–orbit coupling.", "The remaining notes are on the crystal's structure and ground state.", "r²SCAN+U can choose the wrong magnetic order, or give one to a crystal that really has none."], "caution": "The crystal's structure or ground state is in some doubt; see the notes after the results.", "values": {"mean_charges_e": {"Li": 0.9, "Pu": 2.71, "O": -1.13}, "charges_of_unlike_sites_e": {"O1": -1.08, "O2": -1.03, "O3": -1.2}, "mean_basin_volumes_Å3": {"Li": 3.1, "Pu": 13.9, "O": 14.9}}, "structure": {"cell": {"a": 10.319, "b": 6.031, "c": 5.118}, "sites": [["Li", "4a", 0, 0, 0], ["Li", "4c", 0.0781, 0.25, 0.4529], ["Pu", "4c", 0.2606, 0.25, 0.0059], ["O", "4c", 0.1039, 0.25, 0.8182], ["O", "4c", 0.4093, 0.25, 0.2118], ["O", "8d", 0.1614, 0.0125, 0.2577]], "relaxed_in": "r²SCAN+U (U = 1 eV on Pu)", "starting_structure": "a guess, made by putting other elements into another crystal's structure, and relaxing or resizing it with learned potentials"}, "ground_state": {"method": "r²SCAN+U", "program": "our DFT code", "energy_above_hull_meV_per_atom": 14, "magnetic_order": "ferromagnetic", "kind_of_order_is_decided_in_this_method": false}, "notes_on_the_results": {"notes": ["The remaining notes are on the crystal's structure and ground state.", "The ground state's moments on plutonium are the spins alone, without the orbital moments that spin–orbit coupling brings. The real moments on plutonium, and their order, may be quite different, or they may vanish.", "The magnetic order is undecided, since the lowest states are too close to rank with confidence.", "An order of the f orbitals shifts atoms by up to 0.06 Å, which is averaged out in the structure that is given."]}, "run_times": {"this_property": ["Our DFT code, r²SCAN+U single point with Bader charges (28 atoms, 120 k-points, spin-polarised): 1.8 min on 16 vCPUs (Intel Xeon)."]}}